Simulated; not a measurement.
{"formula": "TmMg", "space_group": "Pm-3m", "property": "relaxed structure and formation energy", "method": {"name": "r²SCAN", "program": "our DFT code", "known_error": "On compounds of trivalent lanthanides with 4f in the core in our tests, it missed measured volumes by 1.5% and five formation enthalpies by 0.1 eV per atom on average. Its competing phases and elements may have used one too. Put on one zero, their energies agreed within 0.13 meV per atom in nine of ten, but about one magnetic run in fifty ended in another state."}, "notes": ["A learned potential took the relaxation's first steps, and DFT finished it. No distortion of lower symmetry was looked for, except any that an order of spins or orbitals brings, so the crystal may be unstable against one.", "The hull is built from a list of measured and predicted phases of these elements, in the same method. Most of those were relaxed by a learned potential and then loosely by DFT, which in a few left the potential's cell as it was.", "The states at the Fermi level are averaged over about 0.1 eV.", "Tm is calculated as trivalent, with its 4f electrons held in the core, so their moment and levels are left out. Its PAW file is pslibrary's, regenerated with an added f projector that was set by agreement with VASP."], "values": {"formation_energy_eV_per_atom": -0.067, "energy_above_hull_meV_per_atom": 0, "band_gap_eV": 0.0, "states_at_fermi_level_per_eV_per_atom": 1.1, "unenhanced_sommerfeld_coefficient_mJ_per_K2_per_mol_of_atoms": 2.58, "density_g_per_cm3": 6.1, "volume_Å3_per_atom": 26.32, "magnetic_order_without_4f_moments": "none", "dimensions_of_bonding": 3, "is_polar": false, "nearest_neighbours_Å": {"Tm–Mg": 3.25}, "neighbours": {"Tm": "8 Mg at 3.25 Å and 6 Tm at 3.75 Å", "Mg": "8 Tm at 3.25 Å [cube]"}, "shortest_distances_of_other_pairs_Å": {"Mg–Mg": 3.75}, "lowest_mixture_of_other_formulas": [{"formula": "Tm17Mg19", "space_group": "Pmmm", "share_of_atoms": 0.857, "formation_energy_eV_per_atom": -0.061, "structure_is_by_analogy": true}, {"formula": "Tm2Mg", "space_group": "Cmcm", "share_of_atoms": 0.143, "formation_energy_eV_per_atom": -0.044, "structure_is_from": "the Materials Project"}], "energy_above_that_mixture_meV_per_atom": -8}, "measured": ["Measured at an unlisted temperature: a = 3.744 Å (Iandelli and Palenzona, Journal of the Less-Common Metals 9, 1, 1965; COD 1523863). The relaxed volume is 0.3% larger.", "Measured: volume 26.24 Å³/atom (diffraction).", "Measured: volume 26.35 Å³/atom (diffraction)."], "structure": {"cell": {"a": 3.748}, "sites": [["Tm", "1a", 0, 0, 0], ["Mg", "1b", 0.5, 0.5, 0.5]], "relaxed_in": "r²SCAN", "before_relaxation": {"source": "a measured one from the Crystallography Open Database", "space_group": "Pm-3m", "cell": {"a": 3.744}, "sites": [["Tm", "1a", 0, 0, 0], ["Mg", "1b", 0.5, 0.5, 0.5]]}}, "notes_on_the_results": {"notes": ["The formation energy is relative to hcp Tm (with weak ferromagnetic 5d moments in r²SCAN; another order or stacking of that metal may lie slightly lower) and hcp Mg.", "Learned potentials relaxed some other structures of this formula and put them higher, and DFT didn't calculate them. The nearest are in space groups C2/m, Cm and P-6m2, and are estimated to lie about 60, 90 and 120 meV per atom higher.", "The relaxed crystal is itself among the listed phases, one from the Materials Project, and the Materials Project or the COD lists a sample in its space group.", "Formation energies here have false steps from one lanthanide to the next. The energy above the hull mostly cancels these steps. These calculations overstate the lanthanides' contraction. In our r²SCAN tests against measured cells, insulators' volumes were typically 2% too large with Pr or Nd and 1 to 2% too small with Dy to Tm, against 0.5% too large with Y, La or Lu.", "No lower state came from starting with parallel or opposed spins.", "In r²SCAN the crystal came out without moments, but a metal with much Tm can have a lower state with weak 5d moments, as the element has. Its formation energy, and any height above the hull, would then be slightly too high."]}, "run_times": {"relaxation_and_ground_state": ["Our DFT code, r²SCAN single point, 9 runs: from 3 s (2 atoms, 11×11×11 k-mesh, light settings) to 11 s (4 atoms, 512 k-points, spin-polarised, light settings) on 4 vCPUs (AMD EPYC), summing to 51 s.", "Our DFT code, r²SCAN relaxation, 2 runs (2 atoms, 4 steps): 6 s (2,048 k-points) and 8 s (4,000 k-points) on 4 vCPUs (AMD EPYC).", "Our DFT code, r²SCAN single point with band energies (2 atoms, 864 k-points, bands at 146 k-points): 6 s on 4 vCPUs (AMD EPYC).", "Together these used 4.7 vCPU-minutes."]}}